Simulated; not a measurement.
{"formula": "Na3CuSnSe4", "space_group": "P2_1/c", "property": "electric field gradients and quadrupole couplings", "method": {"name": "r²SCAN+rVV10", "program": "dft", "known_error": "In our tests on 74 crystals, 83 quadrupole couplings of various elements lay typically 10% from the measured ones, and within 25% four times in five, though small ones can be far off."}, "notes": ["The gradients are for atoms at rest. Vzz is the tensor's principal value of largest size. A coupling is the size of eQVzz/h, for the isotope's tabulated quadrupole moment Q (Stone, IAEA, INDC(NDS)-0833, 2021). A site's number counts its element's sites in the structure's order.", "Spin–orbit coupling is left out, which can move the gradients at and beside Sn. In our tests it moved some heavy elements' by next to nothing, and Bi's in Bi₂Se₃ by over half.", "The remaining notes are on the crystal's structure and ground state.", "r²SCAN+rVV10 puts Cu's and Ag's filled d levels too high, so such a compound's gap is typically 0.6 to 1.1 eV too narrow, and can close."], "values": {"sites": {"Na1": {"Vzz_1e21_V_per_m2": -0.54, "asymmetry": 0.72, "isotope": "23Na", "quadrupole_coupling_size_MHz": 1.36, "highest_NQR_line_MHz": 0.738}, "Na2": {"Vzz_1e21_V_per_m2": -0.33, "asymmetry": 0.43, "isotope": "23Na", "quadrupole_coupling_size_MHz": 0.841, "highest_NQR_line_MHz": 0.433}, "Na3": {"Vzz_1e21_V_per_m2": -0.61, "asymmetry": 0.68, "isotope": "23Na", "quadrupole_coupling_size_MHz": 1.53, "highest_NQR_line_MHz": 0.82}, "Cu": {"Vzz_1e21_V_per_m2": 1.87, "asymmetry": 0.37, "Vzz_axis": "at 57° to its shortest bond (to Se)", "isotope": "63Cu", "quadrupole_coupling_size_MHz": 9.97, "highest_NQR_line_MHz": 5.1}, "Sn": {"Vzz_1e21_V_per_m2": 2.43, "asymmetry": 0.59}, "Se1": {"Vzz_1e21_V_per_m2": 26.4, "asymmetry": 0.51}, "Se2": {"Vzz_1e21_V_per_m2": 31.9, "asymmetry": 0.25}, "Se3": {"Vzz_1e21_V_per_m2": 29.7, "asymmetry": 0.28}, "Se4": {"Vzz_1e21_V_per_m2": 27.2, "asymmetry": 0.44}}}, "structure": {"cell": {"a": 6.845, "b": 10.13, "c": 14.478, "beta": 117.68}, "sites": [["Na", "4e", 0.1005, 0.1192, 0.125], ["Na", "4e", 0.2446, 0.606, 0.0158], ["Na", "4e", 0.3172, 0.1363, 0.8767], ["Cu", "4e", 0.1159, 0.6073, 0.2103], ["Sn", "4e", 0.3914, 0.6376, 0.8044], ["Se", "4e", 0.1159, 0.6795, 0.6146], ["Se", "4e", 0.2127, 0.1011, 0.6585], ["Se", "4e", 0.2742, 0.0744, 0.358], ["Se", "4e", 0.3577, 0.6596, 0.3995]], "relaxed_in": "r²SCAN+rVV10", "starting_structure": "a measured one from the Crystallography Open Database"}, "ground_state": {"method": "r²SCAN+rVV10", "program": "dft", "energy_above_hull_meV_per_atom": 21, "magnetic_order": "none"}, "notes_on_the_results": {"notes": ["By Löwdin's projections, Cu's d orbitals hold 9.85 electrons, and dxy + dx²−y² − (dxz + dyz)/2 − dz² is 0.00, with z along the axis of Vzz. These counts move charge from anions to cations, so they compare only between sites with like neighbours, and to about 0.03 electron. A positive imbalance makes Vzz more positive, but uneven p orbitals, which aren't counted, often outweigh it."]}, "run_times": {"this_property": ["r²SCAN+rVV10 single point with electric field gradients (36 atoms, 54 k-points): 53 s on 16 vCPUs (AMD EPYC).", "r²SCAN+rVV10 single point (36 atoms, 54 k-points): 59 s on 16 vCPUs (AMD EPYC).", "Together these used 30 vCPU-minutes."]}}